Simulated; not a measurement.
{"formula": "Pb2Cu(AsO4)2", "space_group": "C2/m", "property": "electric field gradients and quadrupole couplings", "method": {"name": "r²SCAN+U (U = 3 eV on Cu)", "program": "dft", "known_error": "In our tests on 74 crystals, none a known magnet or with a U, 83 quadrupole couplings lay typically 10% from the measured ones, but small ones can be far off, and in four salts with nearly degenerate d orbitals Fe's Mössbauer splittings were mostly 1.6 to 3 times too large."}, "notes": ["The gradients are for atoms at rest. Vzz is the tensor's principal value of largest size. A coupling is the size of eQVzz/h, for the isotope's tabulated quadrupole moment Q (Stone, IAEA, INDC(NDS)-0833, 2021). A site's number counts its element's sites in the structure's order.", "Spin–orbit coupling is left out, which can move the gradients at and beside Pb. In our tests it moved some heavy elements' by next to nothing, and Bi's in Bi₂Se₃ by over half.", "We haven't compared a gradient at Pb with measurement, so the known error doesn't cover it.", "The gradients are those of the magnetic state, whose order, uneven filling of the orbitals or slight distortion can give a site a gradient or an asymmetry that the structure's symmetry forbids. Where it makes a site's atoms differ, the largest is given. An NQR line leaves out the hyperfine field of that order, which would split it.", "The remaining notes are on the crystal's structure and ground state.", "In our tests on ten oxides and oxychlorides of divalent Cu, the gap in r²SCAN with a U missed measured ones by 0.4 eV on average, and was from 1.0 too narrow to 0.4 too wide.", "r²SCAN+U can choose the wrong magnetic order, or give one to a crystal that really has none.", "Where Cu is beyond divalent, the gap and the moments can be false: r²SCAN with a U gave both to LaCuO₃, whose films are paramagnetic metals (Wang et al., arXiv:2504.07369, 2025)."], "caution": "Some of these results are doubtful; see the notes after them.", "values": {"sites": {"Pb": {"Vzz_1e21_V_per_m2": -11.6, "asymmetry": 0.87}, "Cu": {"Vzz_1e21_V_per_m2": -7.94, "asymmetry": 0.09, "Vzz_axis": "along c", "isotope": "63Cu", "quadrupole_coupling_size_MHz": 42.2, "highest_NQR_line_MHz": 21.1}, "As": {"Vzz_1e21_V_per_m2": -4.58, "asymmetry": 0.73, "isotope": "75As", "quadrupole_coupling_size_MHz": 34.5, "highest_NQR_line_MHz": 18.7}, "O1": {"Vzz_1e21_V_per_m2": 12.1, "asymmetry": 0.25, "isotope": "17O", "quadrupole_coupling_size_MHz": 7.52, "highest_NQR_line_MHz": 2.23}, "O2": {"Vzz_1e21_V_per_m2": 12.1, "asymmetry": 0.26, "isotope": "17O", "quadrupole_coupling_size_MHz": 7.5, "highest_NQR_line_MHz": 2.22}, "O3": {"Vzz_1e21_V_per_m2": 11.5, "asymmetry": 0.52, "isotope": "17O", "quadrupole_coupling_size_MHz": 7.14, "highest_NQR_line_MHz": 2.04}}}, "structure": {"cell": {"a": 11.833, "b": 5.283, "c": 6.879, "beta": 106.75}, "sites": [["Pb", "4i", 0.3396, 0, 0.2828], ["Cu", "2a", 0, 0, 0], ["As", "4i", 0.3554, 0, 0.7955], ["O", "4i", 0.2159, 0, 0.6451], ["O", "4i", 0.4497, 0, 0.6527], ["O", "8j", 0.1252, 0.2466, 0.0444]], "relaxed_in": "r²SCAN+U (U = 3 eV on Cu)", "starting_structure": "a calculated one, made by putting other elements into a structure from the Materials Project or the Crystallography Open Database and relaxing it with the learned potential PET-OMat"}, "ground_state": {"method": "r²SCAN+U", "program": "dft", "energy_above_hull_meV_per_atom": 17, "magnetic_order": "antiferromagnetic"}, "notes_on_the_results": {"notes": ["By Löwdin's projections, Cu's d orbitals hold 9.26 electrons, and dxy + dx²−y² − (dxz + dyz)/2 − dz² is −0.64, with z along the axis of Vzz. These counts move charge from anions to cations, so they compare only between sites with like neighbours, and to about 0.03 electron. A positive imbalance makes Vzz more positive, but uneven p orbitals, which aren't counted, often outweigh it.", "Where the asymmetry is near 1, Vzz's sign and axis say little.", "The remaining notes are on the crystal's structure and ground state.", "The electrons with a U may settle in several states, and this is the lowest that a search found in this cell."]}, "run_times": {"this_property": ["r²SCAN+U single point with electric field gradients (26 atoms, 120 k-points, spin-polarised): 62 s on 16 vCPUs (Intel Xeon).", "r²SCAN+U single point (26 atoms, 120 k-points, spin-polarised): 86 s on 16 vCPUs (Intel Xeon).", "Together these used 39 vCPU-minutes."]}}